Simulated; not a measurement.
{"formula": "Sc3AgGa", "space_group": "Cmcm", "property": "magnetic ground state among collinear orders", "method": {"name": "r²SCAN", "program": "dft", "known_error": "On metals with no moment on V to Ni or in an f shell in our tests, it told rightly whether a magnet has a net moment or is an antiferromagnet in 4 of 7, gave moments to 7 of 18 that have no magnetic order, and made weak magnets' moments several times too large. Its competing phases and elements may have used any of our builds. Put on one zero, their energies agreed within 0.13 meV per atom in nine of ten, but about one magnetic run in fifty ended in another state."}, "notes": ["The moments are spins alone, and a site's is that within a sphere whose radius is about 0.4 of its atom's shortest bond.", "A label such as Sc1 counts that element's sites, in the structure's order.", "The polarisation is averaged over about 0.1 eV.", "r²SCAN can give a metal moments that are too large, or that the real one lacks, and can choose the wrong order."], "caution": "Some of these results are doubtful; see the notes after them.", "structure": {"cell": {"a": 4.803, "b": 17.84, "c": 4.804}, "sites": [["Sc", "4c", 0, 0.0601, 0.25], ["Sc", "4c", 0, 0.2495, 0.25], ["Sc", "4c", 0, 0.4383, 0.25], ["Ag", "4c", 0, 0.6524, 0.25], ["Ga", "4c", 0, 0.8457, 0.25]], "relaxed_in": "r²SCAN", "starting_structure": "a calculated one from the Alexandria database"}, "values": {"magnetic_order": "ferromagnetic", "kind_of_order_is_decided_in_this_method": false, "net_moment_μB_per_formula_unit": 1.5, "magnetisation_T": 0.17, "site_moments_μB": {"Sc1": 0.42, "Sc2": 0.03, "Sc3": 0.37}, "spin_polarisation_at_fermi_level_percent": 38, "list_of_orders": [{"order": "parallel spins", "energy_meV_per_magnetic_atom": 0}, {"order": "spins opposed in none of the Sc1–Sc1 pairs at 3.22 Å, none at 4.80 Å, none of the Sc3–Sc3 pairs at 4.80 Å and all of the Sc1–Sc3 pairs at 6.75 Å", "energy_meV_per_magnetic_atom": 7.9}, {"order": "spins opposed in half of the Sc3–Sc3 pairs at 4.80 Å (0.4 μB on only half of the Sc)", "energy_meV_per_magnetic_atom": 18.1}]}, "ground_state": {"method": "r²SCAN", "program": "dft", "energy_above_hull_meV_per_atom": 48}, "notes_on_the_results": {"notes": ["By their coarse meshes of k-points, the list's energies can be several meV off.", "The magnetic order is undecided, since the lowest states are too close to rank with confidence. One of them has opposed spins and no net moment, and the values are for another.", "This is the lowest state found from 22 collinear starts. The list's distances and energies, per magnetic atom, are from rougher runs with fewer k-points, on the structure relaxed from parallel spins. With the two compared states relaxed and with the full k-points, the best other state lies 1.7 meV per magnetic atom higher. The list leaves out further states, from +19.9 up. The atoms that count as magnetic here are 2/3 of the Sc.", "The best other state, which lay at +7.9 meV per magnetic atom in the rougher runs, has relaxed into a structure that differs from the ground state's by a strain of up to 2.1% and shifts of up to 0.03 Å. A start with parallel spins that is relaxed from there reaches no clearly lower form."]}}